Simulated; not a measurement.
{"formula": "C12H16Cl2O3S", "space_group": "P-1", "property": "relaxed structure and formation energy", "method": {"name": "r²SCAN+rVV10", "program": "dft", "known_error": "On molecular and organic crystals with hydrogen in our tests, none with a Hubbard U, it put 14 formation energies 0.1 eV per atom below their measured enthalpies, and made volumes 5% too small, on average. Its competing phases and elements may have used any of our builds. Put on one zero, their energies agreed within 0.13 meV per atom in nine of ten, but about one magnetic run in fifty ended in another state."}, "notes": ["The hull is built from a list of measured and predicted phases of these elements, in the same method. Most of those were relaxed by a learned potential and then loosely by DFT, which in a few left the potential's cell as it was.", "The formation energy leaves out zero-point energy, which matters with so much hydrogen.", "The cohesive energy is relative to free atoms, and not to free molecules.", "An organic compound can lie far above the hull and still keep, since its bonds change only over high barriers.", "The groups are judged by their atoms' distances, and leave out bonds to metals.", "A label such as C1 counts that element's sites, in the structure's order.", "The formation energy is relative to graphite, H₂ molecules, O₂ molecules, orthorhombic S₈ and Cl₂ molecules.", "Our list of phases has no other structure of this formula, so none was compared.", "In a crystal of molecules, the gap in r²SCAN+rVV10 was typically 35 to 45% narrower than by G₀W₀ in our tests."], "values": {"formation_energy_eV_per_atom": -0.278, "energy_above_hull_meV_per_atom": 179, "cohesive_energy_eV_per_atom": 4.52, "band_gap_eV": 4.25, "gap_is_direct": false, "least_direct_gap_eV": 4.33, "density_g_per_cm3": 1.54, "volume_Å3_per_atom": 9.86, "magnetic_order": "none", "covalent_groups_of_non_metals_per_formula_unit": {"C12H16Cl2O3S": 1}, "dimensions_of_bonding": 0, "is_polar": false, "nearest_neighbours_Å": {"C–H": 1.08, "C–C": 1.38, "O–S": 1.43, "C–O": 1.47, "C–Cl": 1.81}, "neighbours": {"C1": "1 H at 1.09 Å, 1 O at 1.47 Å and 2 C at 1.51 and 1.52 Å", "C2 and C3": "1 H at 1.09 Å, 2 C at 1.51 to 1.52 Å (C–C–C 114 to 116°) and 1 Cl at 1.81 to 1.83 Å", "C4, C5, C11 and C12": "1 H at 1.08 Å and 2 C at 1.38 to 1.40 Å (C–C–C 119 to 121°)", "C6, C7 and C10": "3 H at 1.09 Å and 1 C at 1.50 to 1.51 Å", "C8": "2 C at 1.39 and 1.40 Å (121° apart) and 1 S at 1.75 Å", "C9": "3 C (2 at 1.40 and 1 at 1.50 Å)", "H1, H2, H3, H4, H5, H6, H7, H8, H9, H10, H11, H12, H13, H14, H15 and H16": "1 C at 1.08 to 1.09 Å", "O1": "1 C at 1.47 Å and 1 S at 1.59 Å (C–O–S 119°)", "O2 and O3": "1 S at 1.43 to 1.44 Å", "S": "3 O (1 at 1.43, 1 at 1.44 and 1 at 1.59 Å) and 1 C at 1.75 Å", "Cl1 and Cl2": "1 C at 1.81 to 1.83 Å"}, "lowest_mixture_of_other_formulas": [{"formula": "CH4", "space_group": "I-43m", "share_of_atoms": 0.294, "formation_energy_eV_per_atom": -0.258, "structure_is_from": "the Materials Project"}, {"formula": "C", "share_of_atoms": 0.294}, {"formula": "(H3O)Cl", "space_group": "R3m", "share_of_atoms": 0.221, "formation_energy_eV_per_atom": -0.969, "structure_is_from": "the Materials Project"}, {"formula": "(H3O)Cl·2H2O", "space_group": "Cc", "share_of_atoms": 0.162, "formation_energy_eV_per_atom": -1.036, "structure_is_from": "the Materials Project"}, {"formula": "S", "share_of_atoms": 0.029}], "energy_above_that_mixture_meV_per_atom": 179}, "structure": {"cell": {"a": 7.363, "b": 10.133, "c": 10.42, "alpha": 111.95, "beta": 99.62, "gamma": 103.93}, "sites": [["C", "2i", 0.0354, 0.3003, 0.179], ["C", "2i", 0.084, 0.3671, 0.0751], ["C", "2i", 0.1719, 0.281, 0.9625], ["C", "2i", 0.1969, 0.7614, 0.5425], ["C", "2i", 0.2095, 0.8728, 0.4949], ["C", "2i", 0.2043, 0.2892, 0.2734], ["C", "2i", 0.2127, 0.3506, 0.8604], ["C", "2i", 0.3005, 0.8012, 0.6839], ["C", "2i", 0.3234, 0.0232, 0.5852], ["C", "2i", 0.3258, 0.1398, 0.5295], ["C", "2i", 0.4173, 0.9491, 0.7755], ["C", "2i", 0.4287, 0.0591, 0.7251], ["H", "2i", 0.0472, 0.6202, 0.9782], ["H", "2i", 0.0766, 0.8104, 0.8852], ["H", "2i", 0.084, 0.3708, 0.8136], ["H", "2i", 0.108, 0.6454, 0.4715], ["H", "2i", 0.1303, 0.8438, 0.3852], ["H", "2i", 0.1514, 0.2437, 0.3448], ["H", "2i", 0.1827, 0.1548, 0.5139], ["H", "2i", 0.2686, 0.2127, 0.2066], ["H", "2i", 0.255, 0.2764, 0.7736], ["H", "2i", 0.3014, 0.2648, 0.0132], ["H", "2i", 0.3165, 0.3989, 0.3388], ["H", "2i", 0.3319, 0.4578, 0.9175], ["H", "2i", 0.3542, 0.1036, 0.4244], ["H", "2i", 0.4342, 0.2493, 0.6022], ["H", "2i", 0.4985, 0.9785, 0.8846], ["H", "2i", 0.4796, 0.8258, 0.2029], ["O", "2i", 0.0497, 0.6007, 0.7259], ["O", "2i", 0.3101, 0.5314, 0.646], ["O", "2i", 0.3824, 0.7287, 0.896], ["S", "2i", 0.2775, 0.66, 0.7449], ["Cl", "2i", -0.0061, 0.0916, 0.8581], ["Cl", "2i", 0.2568, 0.5566, 0.1786]], "relaxed_in": "r²SCAN+rVV10", "before_relaxation": {"source": "a measured one from the Crystallography Open Database", "space_group": "P-1", "cell": {"a": 7.521, "b": 10.292, "c": 10.596, "alpha": 111.58, "beta": 100.59, "gamma": 104.78}, "sites": [["C", "2i", 0.035, 0.3014, 0.1815], ["C", "2i", 0.0838, 0.3687, 0.0801], ["C", "2i", 0.1747, 0.2861, 0.9737], ["C", "2i", 0.1875, 0.7624, 0.5458], ["C", "2i", 0.2009, 0.872, 0.498], ["C", "2i", 0.2034, 0.2946, 0.2786], ["C", "2i", 0.2173, 0.3546, 0.8728], ["C", "2i", 0.2945, 0.8033, 0.6858], ["C", "2i", 0.3191, 0.0208, 0.5858], ["C", "2i", 0.3261, 0.1362, 0.5296], ["C", "2i", 0.4146, 0.9497, 0.7751], ["C", "2i", 0.427, 0.0575, 0.7243], ["H", "2i", 0.033, 0.6257, 0.9693], ["H", "2i", 0.062, 0.796, 0.8746], ["H", "2i", 0.101, 0.3654, 0.8251], ["H", "2i", 0.107, 0.6621, 0.4858], ["H", "2i", 0.132, 0.8468, 0.405], ["H", "2i", 0.158, 0.254, 0.342], ["H", "2i", 0.206, 0.15, 0.514], ["H", "2i", 0.256, 0.2312, 0.2242], ["H", "2i", 0.26, 0.294, 0.8044], ["H", "2i", 0.285, 0.2778, 0.0204], ["H", "2i", 0.302, 0.388, 0.3292], ["H", "2i", 0.315, 0.452, 0.9254], ["H", "2i", 0.357, 0.108, 0.441], ["H", "2i", 0.41, 0.228, 0.591], ["H", "2i", 0.487, 0.9739, 0.8672], ["H", "2i", 0.493, 0.8423, 0.2131], ["O", "2i", 0.0496, 0.6022, 0.7267], ["O", "2i", 0.3062, 0.5398, 0.6518], ["O", "2i", 0.3795, 0.7347, 0.8966], ["S", "2i", 0.2732, 0.6648, 0.7474], ["Cl", "2i", 0.0018, 0.0972, 0.8686], ["Cl", "2i", 0.251, 0.5583, 0.1837]]}}, "measured": ["Measured at 103 K: a = 7.521 Å, b = 10.292 Å, c = 10.596 Å, α = 111.58°, β = 100.59° and γ = 104.78° (Journal of Organic Chemistry, 2009; COD 4024358). The relaxed volume is 4.4% smaller. In the measured cell, the relaxed fractional coordinates put every atom but H within 0.12 Å of its measured place, and every H within 0.30 Å. A measured place of H is often rough, above all where it was found with X-rays, which hardly see H and put it too near the atom that it is bonded to."], "notes_on_the_results": {"notes": ["DFT reaches this structure both by itself and after a learned potential has taken the relaxation's first steps. No distortion of lower symmetry was looked for, except any that an order of spins or orbitals brings, so the crystal may be unstable against one.", "The strongest bonds, judged by their lengths, form separate C₁₂H₁₆O₃SCl₂ groups, and the shortest contact between those is H–H at 2.26 Å. Between atoms other than H it is C–O at 3.39 Å.", "No moments survive from a start with parallel spins.", "The band gap is indirect, from the zone-boundary point k = (0.5, 0, 0) to the zone-boundary point k = (0, 0, 0.5). The least direct gap lies at the zone-boundary point k = (0, 0, 0.5). Here k is in the reciprocal axes of the conventional cell."]}, "run_times": {"relaxation_and_ground_state": ["The learned potential PET-MAD, first guess at the structure, which DFT may not use (68 atoms): 45 s on 4 vCPUs (AMD EPYC).", "r²SCAN+rVV10 single point, 2 runs (68 atoms, 18 k-points, spin-polarised): 13 to 33 s each on 16 vCPUs.", "r²SCAN+rVV10 relaxation, 4 runs (68 atoms): from 15 s (18 k-points, 2 steps) to 36 s (80 k-points, 2 steps) on 16 vCPUs, summing to 98 s.", "r²SCAN+rVV10 single point with band energies, 2 runs (68 atoms, 18 k-points): 11 s (bands at 29 k-points) and 18 s (bands at 77 k-points) on 16 vCPUs (AMD EPYC).", "Together these used 49 vCPU-minutes."]}}